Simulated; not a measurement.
{"formula": "C12H14CdCl4N2", "space_group": "P2_1/c", "property": "orbital make-up of the electronic states", "method": {"name": "r²SCAN+rVV10, with Löwdin's projections of the states", "program": "our DFT code", "known_error": "In our tests on 61 crystals, our DFT code and VASP agreed within 0.05 eV on a centre and 1 point on a share nine times in ten, but another choice of orbitals often changes a share by 10 to 60% of itself, and typically moves a centre by 0.1 eV, or by 0.3 for an early metal's d and 0.7 for a metal's p."}, "notes": ["Our DFT code projects the states on free atoms' orbitals, made orthogonal by Löwdin's method, and our own script averages over energy, so counts and shares are approximate.", "A shell's centre is the mean energy of the middle 80% of its filled states, over all its element's atoms, and its marks are the means around their 10% and 90% points. Its count includes its share of the bonds, so a formally empty shell has one too.", "What a shell has below the lowest energy that is counted, as in the 2s bands of N, O and F, is left out, so its count can be short.", "In our tests against measurement (in arXiv:1505.05245 and arXiv:2007.11150), r²SCAN put the d states of Zn and Cd 1.6 to 3.2 eV too high.", "Energies are from the valence-band top, and states are counted down to −12 eV, or −17 for Cd 4d. A shell may have gaps between its marks, so its centre is a mean and needn't be a level. Weight in a distant band can pull a mark far out, and the centre too.", "The shares of the highest filled and the lowest empty state are means over any states that are degenerate with them. Those within 0.3 eV can differ, since a flatter band nearby can outweigh that state.", "The rest of the states lies in shells that aren't named, such as most elements' outer s, or in no orbital, as between the atoms. Most metals' empty p shells aren't projected on, so their neighbours' counts and shares take in part of that weight.", "The remaining notes are on the crystal's structure and ground state.", "The gap in r²SCAN+rVV10 is typically 20 to 30% too narrow, by our tests."], "structure": {"cell": {"a": 14.741, "b": 7.178, "c": 7.238, "beta": 98.87}, "sites": [["N", "4e", 0.1739, 0.0249, 0.6067], ["H", "4e", 0.1302, 0.5639, 0.0223], ["H", "4e", 0.1533, 0.1611, 0.5726], ["H", "4e", 0.1651, 0.4915, 0.246], ["H", "4e", 0.2426, 0.6938, 0.8627], ["H", "4e", 0.315, 0.2047, 0.8007], ["H", "4e", 0.4012, 0.7035, 0.8057], ["H", "4e", 0.4743, 0.1978, 0.7472], ["Cd", "2a", 0, 0, 0], ["C", "4e", 0.2698, 0.0061, 0.5837], ["C", "4e", 0.2942, 0.61, 0.947], ["C", "4e", 0.3349, 0.1149, 0.6933], ["C", "4e", 0.3847, 0.6133, 0.9157], ["C", "4e", 0.4251, 0.1103, 0.661], ["C", "4e", 0.452, 0.501, 0.0193], ["Cl", "4e", 0.0245, 0.6923, 0.8159], ["Cl", "4e", 0.1749, 0.0457, 0.039]], "relaxed_in": "r²SCAN+rVV10", "starting_structure": "a measured one from the Crystallography Open Database"}, "values": {"filled_shells": {"N 2p": {"electrons_per_atom": 3.9, "centre_eV": -7.71, "lower_mark_eV": -9.3, "upper_mark_eV": -4.3}, "H 1s": {"electrons_per_atom": 0.6, "centre_eV": -6.2, "lower_mark_eV": -9.3, "upper_mark_eV": -2.9}, "Cd 4d": {"electrons_per_atom": 10.0, "centre_eV": -6.59, "lower_mark_eV": -6.9, "upper_mark_eV": -6.1}, "C 2p": {"electrons_per_atom": 2.8, "centre_eV": -4.5, "lower_mark_eV": -9.3, "upper_mark_eV": -0.7}, "Cl 3p": {"electrons_per_atom": 5.7, "centre_eV": -1.33, "lower_mark_eV": -3.0, "upper_mark_eV": -0.5}}, "shares_within_0.3_eV_of_the_valence_band_top_percent": {"C 2p": 75, "Cl 3p": 20, "Cd 4d": 1, "N 2p": 1, "H 1s": 1, "the rest": 1}, "shares_within_0.3_eV_of_the_conduction_band_bottom_percent": {"C 2p": 93, "H 1s": 2, "the rest": 5}, "shares_of_the_highest_filled_state_percent": {"C 2p": 82, "Cl 3p": 13, "N 2p": 2, "H 1s": 1, "Cd 4d": 1, "the rest": 1}, "shares_of_the_lowest_empty_state_percent": {"C 2p": 92, "H 1s": 2, "the rest": 6}}, "ground_state": {"method": "r²SCAN+rVV10", "program": "our DFT code", "energy_above_hull_meV_per_atom": 135, "magnetic_order": "none"}, "run_times": {"this_property": ["Our DFT code, r²SCAN+rVV10 single point with density of states (66 atoms, 48 k-points, 256-point k-mesh for the density of states): 3.1 min on 16 vCPUs (AMD EPYC)."]}}